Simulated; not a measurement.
{"formula": "Ni3Cu2Al2", "space_group": "C2/m", "property": "electric field gradients and quadrupole couplings", "method": {"name": "r²SCAN", "program": "our DFT code", "known_error": "In our tests on 74 crystals, 83 quadrupole couplings of various elements lay typically 10% from the measured ones, and within 25% four times in five, though small ones can be far off."}, "notes": ["The gradients are for atoms at rest. Vzz is the tensor's principal value of largest size. A coupling is the size of eQVzz/h, for the isotope's tabulated quadrupole moment Q (Stone, IAEA, INDC(NDS)-0833, 2021). A site's number counts its element's sites in the structure's order."], "caution": "Some of these results are doubtful; see the notes after them.", "structure": {"cell": {"a": 7.833, "b": 3.607, "c": 5.811, "beta": 99.26}, "sites": [["Ni", "2a", 0, 0, 0], ["Ni", "4i", 0.2827, 0, 0.8534], ["Cu", "4i", 0.1406, 0, 0.4227], ["Al", "4i", 0.4225, 0, 0.2588]], "relaxed_in": "r²SCAN", "starting_structure": "a calculated one from the Alexandria database"}, "values": {"sites": {"Ni1": {"Vzz_1e21_V_per_m2": -3.15, "asymmetry": 0.08, "isotope": "61Ni", "quadrupole_coupling_size_MHz": 12.3, "highest_NQR_line_MHz": 6.17}, "Ni2": {"Vzz_1e21_V_per_m2": 2.12, "asymmetry": 0.02, "isotope": "61Ni", "quadrupole_coupling_size_MHz": 8.3, "highest_NQR_line_MHz": 4.15}, "Cu": {"Vzz_1e21_V_per_m2": -2.62, "asymmetry": 0.42, "Vzz_axis": "at 66° to its shortest bond (to Cu)", "isotope": "63Cu", "quadrupole_coupling_size_MHz": 13.9, "highest_NQR_line_MHz": 7.17}, "Al": {"Vzz_1e21_V_per_m2": 0.91, "asymmetry": 0.07, "isotope": "27Al", "quadrupole_coupling_size_MHz": 3.21, "highest_NQR_line_MHz": 0.962}}}, "ground_state": {"method": "r²SCAN", "program": "our DFT code", "energy_above_hull_meV_per_atom": 94, "magnetic_order": "none"}, "notes_on_the_results": {"notes": ["By Löwdin's projections, Cu's d orbitals hold 9.73 electrons, and dxy + dx²−y² − (dxz + dyz)/2 − dz² is 0.00, with z along the axis of Vzz. These counts move charge from anions to cations, so they compare only between sites with like neighbours, and to about 0.03 electron. A positive imbalance makes Vzz more positive, but uneven p orbitals, which aren't counted, often outweigh it.", "The gradient at Ni1 and Ni2 is less sure than the known error says. In our repeats of gradients over 0.3 × 10²¹ V/m² that passed our other checks, our DFT code's and VASP's sizes differed by over a quarter at 17 of 48 sites of Ni and 12 of 44 of Ir, against 4% of all others.", "At Ni1, Ni2 and Al, a coarser mesh of k-points may change the gradient by up to a quarter, or by 0.04 × 10²¹ V/m² where it is small."]}, "run_times": {"this_property": ["Our DFT code, r²SCAN single point with electric field gradients, 2 runs (7 atoms): 21 s (2,400 k-points) and 58 s (5,082 k-points) on 16 vCPUs (Intel Xeon).", "Our DFT code, r²SCAN single point (7 atoms, 1,280 k-points): 21 s on 16 vCPUs (Intel Xeon).", "Together these used 27 vCPU-minutes."]}}